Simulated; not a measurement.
{"formula": "NbCoB4", "space_group": "P6/mmm", "property": "Bader charges", "method": {"name": "r²SCAN, with Bader's analysis of the density", "program": "our DFT code", "known_error": "In our tests on over 100 crystals, our DFT code's and VASP's mean charges of an element differed by 0.01 e in the median, and by about 0.3 e at most, in perchlorates, where our DFT code's match a calculation with all the electrons."}, "notes": ["A Bader charge is not an oxidation state: in a salt it's usually smaller, and in an alloy it also counts how the atoms share the space.", "Our own script averages the atoms' charges, and gives any maximum of the density on a bond between two like atoms of a non-metal or metalloid to those atoms.", "Electrons between the atoms, as in an electride, count as an atom's unless the density has a maximum there.", "The remaining notes are on the crystal's structure and ground state.", "r²SCAN puts the magnetic metals Cr, Fe and Co too low in energy beside many of their compounds, so one that has been made can seem unstable, most of all where that element is among its competing phases."], "structure": {"cell": {"a": 3.069, "c": 5.991}, "sites": [["Nb", "1a", 0, 0, 0], ["Co", "1b", 0, 0, 0.5], ["B", "4h", "1/3", "2/3", 0.2755]], "relaxed_in": "r²SCAN", "starting_structure": "a calculated one from the Open Quantum Materials Database"}, "values": {"mean_charges_e": {"Nb": 1.48, "Co": 0.44, "B": -0.48}, "mean_basin_volumes_Å3": {"Nb": 11.0, "Co": 8.4, "B": 7.4}}, "ground_state": {"method": "r²SCAN", "program": "our DFT code", "energy_above_hull_meV_per_atom": 123, "magnetic_order": "none"}, "run_times": {"this_property": ["Our DFT code, r²SCAN single point with Bader charges (6 atoms, 2,304 k-points): 21 s on 4 vCPUs (Intel Xeon)."]}}